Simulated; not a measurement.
{"formula": "MgFeTi(PO4)3", "space_group": "R3c", "property": "surface energy and band edges", "of": {"face": "(0 1 -1 2)", "terminations": ["half a plane of Mg, with O at 0.17 Å beneath it as cut", "half a plane of Mg, with O at 0.23 Å beneath it as cut"]}, "method": {"name": "r²SCAN+U (U = 2.5 eV on Fe and 1.4 eV on Ti) on a slab", "program": "dft"}, "notes": ["The cut leaves half of one plane on each side, and a face that ends in a whole plane can have very different values.", "The cut breaks 8.3 Mg–O (2.12 to 2.16 Å), 2.8 Fe–O (2.07 Å) and 2.8 Ti–O (2.05 Å) bonds per nm², for the two new faces together.", "The slab's two sides differ, so its energy and stress are their means, and any pair of numbers is in the order of the terminations.", "With a U, the d or f electrons at a face may have several states, and no other was sought.", "The slab is bare and stoichiometric. A learned potential (PET-OMat) chose its cut.", "The remaining notes are on the crystal's structure and ground state.", "In our tests on oxides, the gap in r²SCAN with a U missed measured ones by 0.5 eV on average, and was about as often too wide as too narrow.", "r²SCAN+U can choose the wrong magnetic order, or give one to a crystal that really has none."], "caution": "Some of these results are doubtful; see the notes after them.", "structure": {"cell": {"a": 8.553, "c": 20.486}, "sites": [["Mg", "6a", 0, 0, 0.0004], ["Fe", "6a", 0, 0, 0.1425], ["Ti", "6a", 0, 0, 0.3541], ["P", "18b", 0.0383, 0.3702, 0.4139], ["O", "18b", 0.0032, 0.1913, 0.8085], ["O", "18b", 0.0175, 0.1809, 0.4237], ["O", "18b", 0.1447, 0.463, 0.3535], ["O", "18b", 0.166, 0.4824, 0.7397]], "relaxed_in": "r²SCAN+U (U = 2.5 eV on Fe and 1.4 eV on Ti)", "starting_structure": "a calculated one from the Materials Project", "slab": {"atoms": 108, "thickness_A": 18.0, "surface_cell": {"a": 8.43, "b": 8.55, "gamma": 90.0}}}, "values": {"mean_surface_energy_J_per_m2": null, "ionisation_energy_eV": null, "electron_affinity_eV": null}, "ground_state": {"method": "r²SCAN+U", "program": "dft", "energy_above_hull_meV_per_atom": 3, "magnetic_order": "antiferromagnetic"}, "notes_on_the_results": {"notes": ["As cut, the slab has an electric field inside, from a polar cut or from charge that passes between its sides, and it wasn't relaxed. Another termination of this face needn't have one. Such a field tilts a slab's levels, and makes its energy depend on its thickness. So its figures are unreliable, and none is given as a value."], "on_the_method": {"known_error": "None applies, since it gives no value."}}, "run_times": {"this_property": ["The learned potential PET-OMat, first guess at the structure, which DFT may not use (36 atoms): 17 s on 4 vCPUs (AMD EPYC).", "The learned potential PET-OMat, screening and relaxations of candidate slabs, 10 runs: from 9 s (at most 96 atoms) to 25 min (at most 200 atoms, 11 faces) on 16 vCPUs, summing to 54 min.", "r²SCAN+U single point, 18 runs (spin-polarised): from 18 s (36 atoms, 36 k-points) to 43 min (216 atoms, 4 k-points, cell with vacuum) on 16 vCPUs, summing to 3.3 h.", "r²SCAN+U single point, 2 runs (36 atoms, 36 k-points, spin-polarised): 2.2 to 3.0 min each on 4 vCPUs.", "r²SCAN+U single point, 4 runs (spin-polarised, cell with vacuum): from 15 min (180 atoms, 28 k-points) to 43 min (180 atoms, 35 k-points) on 32 vCPUs, summing to 1.7 h.", "r²SCAN+U single point with band energies (36 atoms, 16 k-points, bands at 1 k-point, spin-polarised): 25 s on 4 vCPUs (Intel Xeon).", "HSE06 single point (36 atoms, 16 k-points, spin-polarised): 94 s on 16 vCPUs (Intel Xeon).", "Together these used 123 vCPU-hours.", "These runs were for 6 cuts of its faces together."]}}